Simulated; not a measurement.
{"formula": "SrMgGe", "space_group": "Pnma", "property": "doping limits", "method": {"name": "r²SCAN supercells of the charged native defects, at one k-point, corrected for their size, and set against HSE06's band edges", "program": "VASP 6.6.1, with our DFT code for the band edges and the permittivity, and pydefect 0.10.1 for the correction", "known_error": "Where two crystals' limits differed by 0.75 eV or more, the one with the lower value had reached the higher measured carrier density in 26 of 26 p-type pairs, mostly against three oxides, and 36 of 47 n-type ones, and in wide gaps the limits can be too hopeful by 0.7 eV or more."}, "notes": ["A limit is the Fermi level at which the first of these native defects costs nothing, and says nothing of whether a dopant dissolves or is shallow.", "The remaining notes are on the crystal's structure and ground state.", "A real form can lie above another if it is made at high pressure or temperature. DFT can also misrank two forms, as r²SCAN puts rutile above anatase, and hcp Co above bcc."], "caution": "The crystal's structure or ground state is in some doubt; see the notes after the results.", "values": {"host_band_gap_eV": 0.39, "p_type_limit_above_valence_band_eV": -0.98, "n_type_limit_below_conduction_band_eV": -0.48, "growth_for_these_limits": "the best for each doping"}, "structure": {"cell": {"a": 7.842, "b": 4.605, "c": 8.567}, "sites": [["Sr", "4c", 0.0151, 0.25, 0.1834], ["Mg", "4c", 0.1413, 0.25, 0.5629], ["Ge", "4c", 0.2803, 0.25, 0.8914]], "relaxed_in": "r²SCAN", "starting_structure": "a calculated one from the Materials Project"}, "ground_state": {"method": "r²SCAN", "program": "our DFT code", "energy_above_hull_meV_per_atom": 11, "magnetic_order": "none"}, "notes_on_the_results": {"notes": ["The limits are from vacancies of Sr, Mg and Ge; interstitial Sr, Mg and Ge; the antisites Ge on Sr, Ge on Mg, Sr on Ge and Mg on Ge. Net charges are in brackets, with any spin. With its electrons paired, each is taken at its usual charges, or, if it has none, at growing charges of both signs, up to one that is too great for it, and beyond 4 only as far as its ions' full charges lead. Unpaired electrons are tried where one of those states has a level for them. A listed state needn't be the defect's stable one anywhere in the gap, and at a high charge may include carriers that the host traps beside it. The supercell has 48 atoms, and its images lie 11.6 Å apart. There, at one mean-value k-point, away from Γ, VASP relaxed 71 defect structures with PBEsol, and then, with r²SCAN, each defect's best at each charge that it held. A relaxation stops, often at its first step in the second functional, once it is predicted to gain under 4 meV more in the first or 8 meV in the second, and that gain is counted. One that runs out of steps may have up to 50 meV left. The size correction (after Kumagai and Oba) uses a static permittivity of 23 to 31 by axis, from our DFT code's perturbation theory with r²SCAN. That functional gives this crystal a direct gap of only 0.32 eV, so the permittivity is a rough one, from a coarse k-mesh that avoids the points of high symmetry.", "Aligned by the mean electrostatic potential, HSE06's valence-band top lies 0.12 eV below r²SCAN's, and its conduction-band bottom 0.02 eV below r²SCAN's, whose gap is 0.30 eV with the supercell's settings. The chemical potentials are bounded by the crystal's competing phases, calculated in our DFT code with r²SCAN at 0 K. Any lower form of its own formula is ignored.", "p-type limit: −0.98 eV, counted from the valence-band top into the gap, and so inside the band. Only with the Fermi level there would the Ge vacancy (2+) and Ge on Mg (2+) cost nothing. This is in the growth that favours p-type doping most, with chemical potentials, counted from the elements at 0 K, of −1.02 eV for Sr, −0.21 eV for Mg and −0.66 eV for Ge, in equilibrium with solid Sr₅Mg₁₉Ge₁₂ from the Materials Project.", "In that growth, with the Fermi level at the valence-band top, the formation energies, in the order in which the donors would pin it, are 1.97 eV for the Ge vacancy (2+), 1.97 eV for Ge on Mg (2+), 2.43 eV for interstitial Mg (2+), 3.00 eV for interstitial Ge (2+), 6.45 eV for Sr on Ge (4+), 1.62 eV for Ge on Mg (+, spin 1/2), 5.79 eV for Sr on Ge (3+, spin 1/2), 2.07 eV for the Ge vacancy (+, spin 1/2), 4.44 eV for interstitial Sr (2+), 5.66 eV for Sr on Ge (2+, spin 1), 3.00 eV for interstitial Ge (+, spin 1/2) and 5.80 eV for Sr on Ge (+, spin 3/2). Where a defect costs more at a greater charge, by these energies it never takes that charge with the Fermi level in the gap. Around the Ge vacancy (2+), its 4 nearest Mg (at first 2.80 to 3.02 Å away) move about 0.1 Å outwards, and its 5 nearest Sr (at first 3.25 to 3.33 Å away) move about 0.05 Å outwards.", "n-type limit: −0.48 eV, counted from the conduction-band bottom into the gap, and so inside the band. Only with the Fermi level there would the Mg vacancy (2−) cost nothing. This is in the growth that favours n-type doping most, with chemical potentials, counted from the elements at 0 K, of −0.81 eV for Sr, 0.00 eV for Mg and −1.08 eV for Ge, in equilibrium with elemental Mg and solid Sr₅Mg₁₉Ge₁₂ from the Materials Project.", "In that growth, with the Fermi level at the conduction-band bottom, the formation energies, in the order in which the acceptors would pin it, are 0.96 eV for the Mg vacancy (2−), 1.09 eV for the Sr vacancy (2−), 3.53 eV for Ge on Sr (4−), 1.88 eV for Mg on Ge (2−), 3.14 eV for Ge on Sr (3−, spin 1/2), 2.48 eV for Ge on Sr (2−), 2.55 eV for the Ge vacancy (2−), 2.89 eV for interstitial Ge (2−), 1.66 eV for Mg on Ge (−, spin 1/2), 2.21 eV for the Ge vacancy (−, spin 1/2), 2.87 eV for interstitial Ge (−, spin 1/2), 5.92 eV for Sr on Ge (2−) and 5.52 eV for Sr on Ge (−, spin 1/2). Where a defect costs more at a greater charge, by these energies it never takes that charge with the Fermi level in the gap. Around the Mg vacancy (2−), its 4 nearest Ge (at first 2.80 to 3.02 Å away) move about 0.15 Å outwards, its 2 nearest Mg (at first 3.37 Å away) move about 0.05 Å outwards, and its 3 nearest Sr (at first 3.40 Å away) move about 0.25 Å inwards.", "The Ge vacancy (4+), the Ge vacancy (3+), interstitial Ge (4+), interstitial Ge (3+), Ge on Sr (2+), Ge on Sr (+), Sr on Ge (6+) and Sr on Ge (5+) are left out, since each doesn't hold that charge here, and takes electrons from the valence band or from distant atoms. The Ge vacancy (4−), the Ge vacancy (3−), interstitial Ge (4−), interstitial Ge (3−), Ge on Sr (6−), Ge on Sr (5−), Sr on Ge (4−) and Sr on Ge (3−) are left out, since each doesn't hold that charge here, and gives electrons to the conduction band or to distant atoms. Whether a defect holds a charge was tested only in PBEsol or r²SCAN, so a state that is left out might be held with the Fermi level between r²SCAN's band edge and HSE06's. The p-type limit lies beyond r²SCAN's own band edge, so such a state could pin the Fermi level sooner. A hole or an electron in a wide orbital that is made of a band's own states is taken to move with that band's edge from r²SCAN to HSE06. The formation energies above include that change, which is 0.24 eV for Ge on Mg (2+), 0.12 eV for Ge on Mg (+, spin 1/2), 0.24 eV for Sr on Ge (4+), −0.10 eV for the Ge vacancy (2−), −0.05 eV for the Ge vacancy (−, spin 1/2), −0.10 eV for Sr on Ge (2−), −0.02 eV for Sr on Ge (−, spin 1/2) and −0.05 eV for Mg on Ge (2−). Far inside a band, a charge state that wasn't calculated can form first. So may one that the defect doesn't hold at the band's edge. Such a limit can therefore be too hopeful, by up to about 1 eV.", "The remaining notes are on the crystal's structure and ground state.", "The crystal lies 11 meV per atom above another structure of this formula, one built by analogy with a form of BaMgGe, in space group P4/nmm.", "In r²SCAN, a gap as narrow as this crystal's is often half the real one, or less."]}, "run_times": {"this_property": ["Our DFT code, r²SCAN single point (12 atoms, 45 k-points): 9 s on 4 vCPUs (AMD EPYC).", "Our DFT code, HSE06 single point with band energies (12 atoms, 54 k-points, bands at 4 k-points): 85 s on 16 vCPUs (AMD EPYC).", "Our DFT code, r²SCAN single point with band energies (12 atoms, 72 k-points, bands at 4 k-points): 10 s on 4 vCPUs (AMD EPYC).", "Our DFT code, r²SCAN DFPT permittivity and Born charges with their ground state (12 atoms, 45 k-points): 1.7 min on 16 vCPUs (AMD EPYC).", "Our DFT code, r²SCAN DFPT Γ-point phonons with their ground state (12 atoms, 45 k-points): 11 min on 16 vCPUs (AMD EPYC).", "pydefect, finite-size charge corrections, 98 runs: 2 to 4 s each on 4 vCPUs (Intel Xeon), summing to 4.1 min.", "Its runs, timed or not, include those on the perfect crystal, and any on an element, but not those behind its hull of competing phases."]}}